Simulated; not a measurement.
{"formula": "Mg3Cd", "space_group": "P6_3/mmc", "property": "sound speeds, the Debye temperature, and rough estimates of the thermal conductivity", "method": {"name": "Christoffel's equation for sound, starting from the crystal as relaxed in BEEF-vdW", "program": "VASP 6.6.1", "run_in": "BEEF-vdW", "by_quantity": ["Debye temperature, longitudinal speed of sound, transverse speed of sound: BEEF-vdW, from the elastic constants"], "in_general": "The elastic constants, from strained cells in the ground state's own method, give the speeds and the Debye temperature. Cahill's model gives the conductivity of a glass, and Slack's formula a rough one for the crystal, with no scattering calculated and the anharmonicity guessed from Poisson's ratio. In our test on 51 measured crystals, with r²SCAN's elastic constants, Slack's was typically off by a factor of 2.6, either way. The ground state's own program gives the stresses. Our own scripts fit the elastic constants to them, and apply the published formulas."}, "values": {"longitudinal_sound_speed_of_a_polycrystal_in_km/s": 4.37, "shear_sound_speed_of_a_polycrystal_in_km/s": 2.36, "Debye_mean_of_the_sound_speeds_in_km/s": 2.63, "highest_sound_speed_in_any_direction_in_km/s": 4.51, "lowest_sound_speed_in_any_direction_in_km/s": 2.18, "acoustic_impedance_of_a_polycrystal_in_MRayl": 15.0, "Debye_temperature_from_the_elastic_constants_in_K": 278, "least_lattice_thermal_conductivity_at_300_K_by_Cahill's_model_in_W/(m_K)": 0.6, "lattice_thermal_conductivity_at_300_K_by_Slack's_formula_in_W/(m_K)": null}, "structure": {"cell": {"a": 6.338, "c": 5.142}, "sites": [["Mg", "6h", 0.833, 0.666, 0.25], ["Cd", "2c", "1/3", "2/3", 0.25]], "relaxed_in": "BEEF-vdW", "starting_structure": "a calculated one from the Materials Project"}, "notes_on_the_results": {"notes": ["Sound, from the elastic constants by VASP's BEEF-vdW: in a polycrystal 4.37 km/s lengthwise and 2.36 in shear, from a bulk modulus of 40.1 GPa, a shear modulus of 19.2 GPa and a density of 3.44 g/cm³. Its acoustic impedance is 15.0 MRayl.", "The three waves' speeds in km/s are 4.32, 2.45 and 2.18 along a; 4.51, 2.45 and 2.45 along c. Over all directions they range from 2.18 to 4.51.", "Debye temperature: 278 K, from a mean speed of 2.63 km/s, which is over the single crystal's directions and weights the slowest waves most.", "Cahill's model gives 0.60 W/(m K) at 300 K for the conductivity that its lattice would have as a glass, which is roughly the least that it could have.", "In BEEF-vdW it is a metal, whose electrons carry and scatter heat, so Slack's estimate is left out."]}, "run_times": {"this_calculation": ["The learned potential PET-OMat, finite-difference Hessian to precondition DFT's relaxation, 4 runs (8 atoms): 8 to 9 s each on 4 vCPUs (AMD EPYC), summing to 35 s.", "VASP, BEEF-vdW relaxation in a fixed cell for the elastic constants, 4 runs (8 atoms, 1,573 k-points): from 5.2 min (2 steps) to 33 min (5 steps) on 16 vCPUs, summing to 63 min.", "Together these used 17 vCPU-hours."]}}